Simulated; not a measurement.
{"formula": "CoPd6Cu", "space_group": "P4/mmm", "property": "relaxed structure and formation energy", "method": {"name": "r²SCAN", "program": "dft", "known_error": "On magnetic metals in our tests, it missed measured formation enthalpies by 0.08 eV per atom and volumes by 2% on average. Its competing phases and elements may have used any of our builds. Put on one zero, their energies agreed within 0.13 meV per atom in nine of ten, but about one magnetic run in fifty ended in another state."}, "notes": ["A learned potential took the relaxation's first steps, and DFT finished it. No distortion of lower symmetry was looked for, except any that an order of spins or orbitals brings, so the crystal may be unstable against one.", "The hull is built from a list of measured and predicted phases of these elements, in the same method. Most of those were relaxed by a learned potential and then loosely by DFT, which in a few left the potential's cell as it was.", "In our tests the cohesive energies of 22 transition metals missed by 0.4 eV per atom on average, and a compound carries its elements' errors in proportion.", "The states at the Fermi level are averaged over about 0.1 eV.", "A label such as Pd1 counts that element's sites, in the structure's order.", "The formation energy is relative to ferromagnetic fcc Co (lower in r²SCAN than its usual form), fcc Pd (ferromagnetic in r²SCAN, unlike the real metal; the moments lower that metal by about 10 meV per Pd atom) and fcc Cu.", "Our list of phases has no other structure of this formula, so none was compared.", "r²SCAN puts the magnetic metals Cr, Fe and Co too low in energy beside many of their compounds, so one that has been made can seem unstable, most of all where that element is among its competing phases. In our tests, the formation energies of CoSb, Co₂P, Zr₂Co, HfCo₂, FeGe, FeSi and Cr₃Si lay about 0.1 to 0.2 eV per atom above measured ones, but those of Pt's alloys with Cr or Fe (CrPt₃, FePt, FePt₃ and Fe₃Pt) lay about as far below.", "r²SCAN can give a metal moments that are too large, or that the real one lacks, and can choose the wrong order."], "caution": "Some of these results are doubtful; see the notes after them.", "values": {"formation_energy_eV_per_atom": -0.023, "energy_above_hull_meV_per_atom": 24, "cohesive_energy_eV_per_atom": 4.18, "band_gap_eV": 0.0, "states_at_fermi_level_per_eV_per_atom": 1.06, "unenhanced_sommerfeld_coefficient_mJ_per_K2_per_mol_of_atoms": 2.5, "density_g_per_cm3": 11.13, "volume_Å3_per_atom": 14.2, "magnetic_order": "ferromagnetic", "kind_of_order_is_decided_in_this_method": false, "net_moment_μB_per_formula_unit": 3.79, "dimensions_of_bonding": 3, "is_polar": false, "nearest_neighbours_Å": {"Co–Pd": 2.71, "Pd–Cu": 2.71, "Pd–Pd": 2.71}, "neighbours": {"Co": "12 Pd (4 at 2.71 and 8 at 2.72 Å) [cuboctahedron]", "Pd1": "4 Co at 2.71 Å and 8 Pd at 2.72 Å [cuboctahedron]", "Pd2": "4 Cu at 2.71 Å and 8 Pd at 2.73 Å [cuboctahedron]", "Pd3": "8 Pd (4 at 2.71, 2 at 2.72 and 2 at 2.73 Å), 2 Co at 2.72 Å and 2 Cu at 2.73 Å [cuboctahedron]", "Cu": "12 Pd (4 at 2.71 and 8 at 2.73 Å) [cuboctahedron]"}, "shortest_distances_of_other_pairs_Å": {"Co–Co": 3.83, "Cu–Cu": 3.83, "Co–Cu": 3.87}, "lowest_mixture_of_other_formulas": [{"formula": "CoPd8", "space_group": "I4/mmm", "share_of_atoms": 0.562, "formation_energy_eV_per_atom": -0.021, "structure_is_from": "OQMD"}, {"formula": "PdCu", "space_group": "Pm-3m", "share_of_atoms": 0.25, "formation_energy_eV_per_atom": -0.124, "structure_is_from": "the Materials Project"}, {"formula": "CoPd2", "space_group": "I4/mmm", "share_of_atoms": 0.188, "formation_energy_eV_per_atom": -0.025, "structure_is_from": "Alexandria"}], "energy_above_that_mixture_meV_per_atom": 24}, "structure": {"cell": {"a": 3.831, "c": 7.741}, "sites": [["Co", "1a", 0, 0, 0], ["Pd", "1c", 0.5, 0.5, 0], ["Pd", "1d", 0.5, 0.5, 0.5], ["Pd", "4i", 0, 0.5, 0.2487], ["Cu", "1b", 0, 0, 0.5]], "relaxed_in": "r²SCAN", "before_relaxation": {"source": "a calculated one from the Alexandria database", "space_group": "P4/mmm", "cell": {"a": 3.883, "c": 7.746}, "sites": [["Co", "1a", 0, 0, 0], ["Pd", "1c", 0.5, 0.5, 0], ["Pd", "1d", 0.5, 0.5, 0.5], ["Pd", "4i", 0, 0.5, 0.2474], ["Cu", "1b", 0, 0, 0.5]]}}, "notes_on_the_results": {"notes": ["The magnetic order is undecided, since the lowest states are too close to rank with confidence."]}, "run_times": {"relaxation_and_ground_state": ["The learned potential PET-OMat, first guess at the structure, which DFT may not use (8 atoms): 10 s on 4 vCPUs (AMD EPYC).", "r²SCAN single point, 3 runs (spin-polarised): from 29 s (8 atoms, 72 k-points) to 43 s (16 atoms, 147 k-points, light settings) on 4 vCPUs (AMD EPYC), summing to 1.8 min.", "r²SCAN single point (32 atoms, 196 k-points, spin-polarised): 6.6 min on 32 vCPUs (AMD EPYC).", "r²SCAN relaxation (8 atoms, 384 k-points, spin-polarised, 5 steps): 11 s on 16 vCPUs (AMD EPYC).", "r²SCAN single point, 9 runs: from 7 s (8 atoms, 294 k-points, light settings) to 33 s (16 atoms, 196 k-points, spin-polarised, light settings) on 4 vCPUs (AMD EPYC), summing to 3.0 min.", "r²SCAN single point, 7 runs (spin-polarised): from 15 s (16 atoms, 150 k-points, light settings) to 1.9 min (32 atoms, 216 k-points, light settings) on 16 vCPUs, summing to 6.0 min.", "r²SCAN single point with band energies (8 atoms, 784 k-points, bands at 175 k-points, spin-polarised): 20 s on 16 vCPUs (AMD EPYC).", "Together these used 5.6 vCPU-hours."]}}